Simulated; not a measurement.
{"formula": "C9H13Cl2N3O4PtS", "space_group": "P-1", "property": "spin–orbit splittings at the band edges", "method": {"name": "r²SCAN with spin–orbit coupling", "program": "dft", "known_error": "In our tests on 11 semiconductors with no atom heavier than tellurium, r²SCAN's split-off energies were typically 5% under the measured ones (in Carrier and Wei, arXiv:cond-mat/0403409), while its gaps are usually too narrow, and its spin splittings have had only one test against measurement (Sakano et al., arXiv:1205.3005)."}, "notes": ["The bands, and so the gap, were made self-consistent with spin–orbit coupling, with no atom moved.", "The crystal has an inversion, which with time reversal keeps every level twofold, so no band's spins are split.", "Coordinates of k are in the reciprocal axes of the conventional cell."], "caution": "The crystal's structure or ground state is in some doubt; see the notes after the results.", "structure": {"cell": {"a": 6.885, "b": 9.259, "c": 12.58, "alpha": 93.51, "beta": 95.69, "gamma": 111.52}, "sites": [["N", "2i", 0.0772, 0.1901, 0.0552], ["N", "2i", 0.2441, 0.9007, 0.4918], ["N", "2i", 0.3249, 0.1627, 0.5432], ["H", "2i", 0.0108, 0.1251, 0.6733], ["H", "2i", 0.0053, 0.595, 0.1785], ["H", "2i", 0.051, 0.5591, 0.3163], ["H", "2i", 0.1163, 0.4518, 0.2119], ["H", "2i", 0.1452, 0.9737, 0.1645], ["H", "2i", 0.1598, 0.7894, 0.5044], ["H", "2i", 0.2128, 0.7313, 0.8547], ["H", "2i", 0.2973, 0.9209, 0.4197], ["H", "2i", 0.3012, 0.73, 0.0661], ["H", "2i", 0.3502, 0.8175, 0.6855], ["H", "2i", 0.3633, 0.2768, 0.4215], ["H", "2i", 0.4226, 0.207, 0.8847], ["H", "2i", 0.4203, 0.5891, 0.0914], ["Pt", "2i", 0.4201, 0.3596, 0.6443], ["C", "2i", 0.0241, 0.8728, 0.8524], ["C", "2i", 0.0322, 0.0149, 0.1957], ["C", "2i", 0.0537, 0.0388, 0.7128], ["C", "2i", 0.1052, 0.5624, 0.2375], ["C", "2i", 0.1663, 0.8149, 0.8134], ["C", "2i", 0.186, 0.9751, 0.6682], ["C", "2i", 0.2432, 0.8638, 0.7189], ["C", "2i", 0.2561, 0.0166, 0.5634], ["C", "2i", 0.4213, 0.7043, 0.1158], ["O", "2i", 0.0294, 0.291, 0.0126], ["O", "2i", 0.2078, 0.1416, 0.025], ["O", "2i", 0.3452, 0.8596, 0.2783], ["O", "2i", 0.3761, 0.179, 0.4384], ["S", "2i", 0.3622, 0.7079, 0.2499], ["Cl", "2i", 0.1977, 0.4352, 0.5263], ["Cl", "2i", 0.486, 0.4073, 0.2476]], "relaxed_in": "r²SCAN+rVV10", "starting_structure": "a measured one from the Crystallography Open Database"}, "values": {"r²SCAN_gap_without_the_coupling_eV": 1.66, "r²SCAN_gap_with_the_coupling_eV": 1.63, "valence_top_at": "zone-boundary point k = (0.5, −0.5, 0)", "conduction_bottom_at": "zone-boundary point k = (0.5, 0, 0)", "valence_spin_splitting_meV": 0, "valence_spin_splitting_coefficient_α_eV_Å": 0, "conduction_spin_splitting_meV": 0, "conduction_spin_splitting_coefficient_α_eV_Å": 0}, "ground_state": {"method": "r²SCAN+rVV10", "program": "dft", "energy_above_hull_meV_per_atom": 392, "magnetic_order": "none"}, "notes_on_the_results": {"notes": ["Without the coupling, neither edge is a threefold level that lies clear of the other bands, so no split-off energy is given.", "The remaining notes are on the crystal's structure and ground state.", "In our tests on crystals of molecules, so narrow a gap in r²SCAN+rVV10 was typically 25 to 40% narrower than HSE06's."]}, "run_times": {"this_property": ["r²SCAN single point, 2 runs (66 atoms): 12 s (18 k-points) and 20 s (64 k-points) on 16 vCPUs (AMD EPYC).", "r²SCAN single point with band energies, 3 runs (66 atoms, 18 k-points): from 19 s (bands at 64 k-points) to 58 s (bands at 53 k-points) on 16 vCPUs, summing to 99 s.", "r²SCAN+SOC single point with band energies (66 atoms, 18 k-points, with a search for the band edges over many further k-points): 85 s on 16 vCPUs (Intel Xeon).", "Together these used 58 vCPU-minutes."]}}